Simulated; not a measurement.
{"molecule": "Hf(NMe2)3(NSi2H6)", "what": "The cross section and rate for the ionisation of tris(dimethylamido)(disilylamido)hafnium by electrons, with its polarisability, in the gas", "formula": "C6H24HfN4Si2", "ligands": {"NMe2": "dimethylamido", "NSi2H6": "disilylamido"}, "about": "Each species is calculated as one molecule in vacuum, in its lowest form found. Molecules are chosen to fill series, and some have never been made.", "series": ["The ions of Hf(NMe2)3X, in the gas"], "method": {"structure": "The lowest form found of the neutral, a singlet, from starts that the learned potential OrbMol-v2 proposed. It was relaxed in ωB97X-D3(BJ), in PySCF.", "cross_section": "The binary-encounter-Bethe (BEB) model of Kim and Rudd (Phys. Rev. A 50, 3954), a formula with no fitted constant, on the binding and kinetic energies of Hartree–Fock orbitals from PySCF 2.15.1. Those are in def2-TZVP. The level with the largest share (51%) of the orbital that ωB97X-D3(BJ)'s ion lacks is moved to ωB97M-V's vertical ionisation energy, as is any that lies above that, and the others keep Hartree–Fock's energies, which are often too deep. The rates depend strongly on those levels, so they're rougher than the peak. It's the total over all the ions that a collision gives, but leaves out excitation followed by autoionisation. Orbitals of like energies are listed together. Atoms beyond Ne have that basis uncontracted, and SBKJC core potentials, after Huo and Kim (Chem. Phys. Lett. 319, 576). Ionisation from those cores is left out.", "on_G₀W₀'s_levels": "The same sum, on ωB97X-D3(BJ)'s orbitals in that basis, with their binding energies from PySCF's G₀W₀ (density-fitted, by analytic continuation), and with no level moved. Each estimates a band of the photoelectron spectrum, without spin–orbit coupling, though beyond about 20 eV a real band often breaks up into satellites. Levels that DFT puts deeper than 40 eV only keep DFT's energies, and are marked so. A level's make-up is Löwdin's, in the free atoms' orbitals.", "dipole_and_polarisability": "ωB97M-V without its VV10 term, in PySCF, with all electrons in x2c-TZVPPall and diffuse functions. The polarisability is the electronic part alone, from the dipole in small static fields."}, "checks_against_measurements": ["On 1 measured peak cross section of a transition metal's compound, BEB on Hartree–Fock's levels is off by 0.30 Å² (2.0%), but that is too few to judge. BEB on G₀W₀'s levels is off by 9.7%.", "The rates, and the cross sections away from the peak, aren't checked.", "On 23 measured first photoelectron bands of transition metals' compounds (mostly closed shells), G₀W₀ is off by a mean of 0.25 eV (2.6%) and at most 0.7 eV, which passes the limit of 5% that was set beforehand. Their deeper levels aren't checked.", "On 16 measured polarisabilities (of hydrides, halides, three metallocenes and OsO4), ωB97M-V is off by a mean of 0.31 Å³ (3.6%), which passes the limit of 6% that was set beforehand, as do its trends. It had no case like this one, so this counts as unchecked."], "vertical_ionisation_energy_eV": {"ωB97M-V": 7.96, "PBE0-D3(BJ)": 7.52, "r²SCAN-D4": 7.19, "B2GP-PLYP-D3(BJ)": 7.92}, "Hartree–Fock_orbitals_[binding_eV,kinetic_eV,electrons]": [[9.3, 40.1, 2], [9.4, 39.2, 2, "moved to the ionisation energy"], [9.6, 39.1, 2], [10.6, 32.1, 2], [11.9, 29.5, 2], [12.3, 27.6, 2], [12.5, 36.6, 6], [12.8, 17.7, 2], [13.8, 28.7, 2], [13.9, 32.0, 4], [14.2, 27.8, 4], [14.7, 26.6, 8], [16.3, 33.6, 6], [16.8, 27.3, 10], [17.5, 27.5, 2], [18.2, 15.5, 2], [19.8, 14.6, 2], [22.4, 39.8, 6], [25.8, 36.7, 6], [29.4, 46.7, 2], [31.9, 47.0, 6], [44.5, 42.7, 6], [80.9, 33.1, 2], [306.2, 436.0, 12], [422.3, 601.9, 8]], "BEB_cross_section_Å²": {"8 eV": 0.0083, "10 eV": 0.569, "12 eV": 1.68, "15 eV": 4.87, "20 eV": 12.7, "30 eV": 24.7, "50 eV": 34.4, "70 eV": 36.5, "100 eV": 35.5, "200 eV": 28.0, "500 eV": 16.4, "1000 eV": 9.91}, "its_peak": {"eV": 74, "Å²": 36.5}, "BEB_rate_coefficient_for_Maxwellian_electrons_m³_per_s": {"kT = 2 eV": {"value": 1e-15, "with_the_methods'_highest_and_lowest_ionisation_energies": [1e-15, 1.3e-15]}, "kT = 3 eV": {"value": 7.5e-15, "with_the_methods'_highest_and_lowest_ionisation_energies": [7.5e-15, 8.5e-15]}, "kT = 5 eV": {"value": 4.7e-14, "with_the_methods'_highest_and_lowest_ionisation_energies": [4.7e-14, 5e-14]}, "kT = 10 eV": {"value": 2.5e-13, "with_the_methods'_highest_and_lowest_ionisation_energies": [2.5e-13, 2.5e-13]}}, "on_G₀W₀'s_levels": {"G₀W₀_levels_[binding_eV,kinetic_eV,electrons,make-up]": [[8.3, 40.6, 4, "70% N 2p"], [8.5, 40.0, 2, "65% N 2p"], [9.6, 33.3, 2, "57% N 2p, 30% H 1s"], [10.8, 31.9, 2, "39% N 2p, 35% H 1s"], [11.3, 36.0, 4, "34% N 2p, 30% H 1s"], [11.3, 40.8, 2, "41% N 2p, 21% H 1s"], [11.6, 30.6, 2, "38% H 1s, 27% N 2p"], [12.1, 16.3, 2, "58% H 1s, 35% Si 3p"], [12.9, 31.3, 6, "42% C 2p, 33% H 1s"], [13.1, 27.7, 4, "30% N 2p, 28% H 1s"], [13.4, 25.1, 2, "32% H 1s, 22% N 2p"], [13.8, 27.3, 6, "53% C 2p, 36% H 1s"], [15.0, 34.2, 6, "48% C 2p, 27% N 2p"], [15.4, 27.9, 10, "50% C 2p, 25% H 1s"], [16.0, 27.5, 2, "45% C 2p, 23% N 2p"], [16.7, 16.6, 2, "43% H 1s, 32% Si 3s"], [18.0, 14.1, 2, "40% Si 3s, 30% H 1s"], [19.8, 40.8, 6, "32% H 1s, 22% C 2p"], [22.8, 37.9, 6, "47% C 2s, 31% H 1s"], [24.5, 46.2, 2, "61% N 2s"], [27.0, 47.6, 6, "41% N 2s, 27% C 2s"], [40.3, 42.7, 6, "95% Hf 5p", "DFT's"], [72.4, 33.5, 2, "96% Hf 5s", "DFT's"], [280.2, 435.5, 12, "99% C 1s", "DFT's"], [391.3, 601.4, 8, "100% N 1s", "DFT's"]], "BEB_cross_section_Å²": {"10 eV": 0.922, "12 eV": 2.6, "15 eV": 7.17, "20 eV": 16.8, "30 eV": 30.1, "50 eV": 40.2, "70 eV": 42.0, "100 eV": 40.4, "200 eV": 31.5, "500 eV": 18.3, "1000 eV": 11.0}, "its_peak": {"eV": 70, "Å²": 42.0}, "BEB_rate_coefficient_for_Maxwellian_electrons_m³_per_s": {"kT = 2 eV": 1.5e-15, "kT = 3 eV": 1.1e-14, "kT = 5 eV": 6.3e-14, "kT = 10 eV": 3.1e-13}, "agreement": "Its first level, at 8.23 eV, is 3% above ωB97M-V's vertical ionisation energy. Its peak is 15% above that on Hartree–Fock's levels, and its rate at kT = 3 eV is 41% above theirs."}, "in_ωB97M-V": {"dipole_moment_D": 2.29, "mean_polarisability_Å³": 30.4}, "atoms_in_ωB97X-D3(BJ)_Å": "Hf 0.000 0.000 0.000; C 1.817 -2.562 -0.108; N 0.737 -1.832 0.525; C 0.128 -2.570 1.616; H 1.470 -3.517 -0.551; H 2.272 -1.964 -0.914; H 2.620 -2.807 0.614; H -0.682 -1.982 2.082; H 0.860 -2.803 2.413; H -0.314 -3.527 1.276; C 1.291 1.913 -2.185; N 0.763 0.629 -1.775; C 0.773 -0.360 -2.838; H 2.336 1.830 -2.542; H 1.283 2.619 -1.341; H 0.693 2.356 -3.005; H 0.322 -1.310 -2.493; H 1.801 -0.591 -3.180; H 0.188 -0.029 -3.717; C 0.989 1.196 2.770; N 0.380 1.349 1.467; C -0.217 2.656 1.257; H 1.412 0.185 2.876; H 0.253 1.346 3.585; H 1.810 1.923 2.928; H -0.994 2.883 2.012; H -0.707 2.706 0.266; H 0.535 3.468 1.289; Si -3.069 0.011 1.119; N -2.075 0.045 -0.271; Si -2.694 0.576 -1.779; H -2.216 -0.293 2.305; H -3.745 1.315 1.377; H -4.130 -1.032 1.046; H -2.241 -0.296 -2.897; H -2.277 1.971 -2.106; H -4.186 0.554 -1.759", "run_times": ["ωB97X-D3(BJ) relaxations of a neutral species, with its vibrations, and its single points in four functionals and with spin–orbit coupling, and its ions at that structure, its Hartree–Fock orbitals and its dipole in small fields, in PySCF (37 atoms): 5,168 s on 16 vCPUs (AMD EPYC).", "ωB97X-D3(BJ) single points of a neutral and its cation, with the neutral's Hartree–Fock orbitals and G0W0 levels, in PySCF (37 atoms): 1,005 s on 32 vCPUs (Intel Xeon)."]}